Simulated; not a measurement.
{"formula": "Na3AmTa4O12", "space_group": "Amm2", "property": "relaxed structure and formation energy", "method": {"name": "r²SCAN", "program": "dft", "known_error": "On compounds of Pa to Cm in our tests, with or without rVV10, it missed over 50 measured formation enthalpies by 0.07 to 0.08 eV per atom and 147 volumes by 2.2% on average."}, "notes": ["DFT took every step of the relaxation. No distortion of lower symmetry was looked for, except any that an order of spins or orbitals brings, so the crystal may be unstable against one.", "The values with spin–orbit coupling rest on a further run, with no atom moved and the spins started along c. All the others leave it out. With Pa to Cm we haven't tested the coupling's effect on the formation energy against measurement, and it can differ much between functionals and between programs.", "The hull is built from a list of measured and predicted phases of these elements, in the same method. Most of those were relaxed by a learned potential and then loosely by DFT, which in a few left the potential's cell as it was.", "In our tests the cohesive energies of 22 transition metals missed by 0.4 eV per atom on average, and a compound carries its elements' errors in proportion.", "In our tests the cohesive energies of Th to Cm missed by up to 1 eV per atom.", "The density takes Am's mass number as 243.", "The states at the Fermi level are averaged over about 0.1 eV.", "A label such as Na1 counts that element's sites, in the structure's order.", "The formation energy is relative to bcc Na, distorted double hcp Am (antiferromagnetic in r²SCAN, unlike the real metal), bcc Ta and O₂ molecules.", "Our list of phases has no other structure of this formula, so none was compared.", "Nearly all the compounds of Am from which the hull is built are copies of like elements' compounds, so a missing competing phase is likelier than usual.", "A partly filled 5f shell has several states in r²SCAN, and a calculation can end in one that is up to 0.1 eV per atom above the lowest, with another gap and another ranking of the magnetic orders. In our tests against measurement, r²SCAN bound trivalent americium too weakly, by about 0.8 eV for each Am atom, and tetravalent by 0.4. So it can make americium divalent where it really isn't.", "The moments on americium are the spins alone, without the orbital moment. In trivalent americium, the usual kind, the orbital moment cancels the spin, so americium may really have no moment.", "Americium has no stable isotope, so this crystal is radioactive.", "r²SCAN puts the filled 5f levels of americium too high and the empty ones too low, which can close a gap, and then makes its magnetic order unreliable.", "Without a U, r²SCAN can turn an insulating oxide or halide with moments into a metal.", "r²SCAN can give a metal moments that are too large, or that the real one lacks, and can choose the wrong order."], "structure": {"cell": {"a": 7.871, "b": 7.805, "c": 7.908}, "sites": [["Na", "2a", 0, 0, 0], ["Na", "2a", 0, 0, 0.4932], ["Na", "2b", 0.5, 0, 0.5096], ["Am", "2b", 0.5, 0, 0.0133], ["Ta", "8f", 0.2464, 0.2489, 0.7513], ["O", "4c", 0.2095, 0, 0.7202], ["O", "4c", 0.295, 0, 0.2779], ["O", "4d", 0, 0.2071, 0.2561], ["O", "4e", 0.5, 0.2081, 0.7462], ["O", "8f", 0.2497, 0.2163, 0.0007]], "relaxed_in": "r²SCAN", "before_relaxation": {"source": "a guess, made by putting other elements into another crystal's structure, with its cell estimated from like compounds, by learned potentials and a fit to DFT's volumes", "space_group": "Amm2", "cell": {"a": 7.875, "b": 7.821, "c": 7.901}, "sites": [["Na", "2a", 0, 0, 0], ["Na", "2a", 0, 0, 0.4954], ["Na", "2b", 0.5, 0, 0.509], ["Am", "2b", 0.5, 0, 0.0094], ["Ta", "8f", 0.2468, 0.2495, 0.7514], ["O", "4c", 0.2113, 0, 0.7213], ["O", "4c", 0.2951, 0, 0.2775], ["O", "4d", 0, 0.2071, 0.2564], ["O", "4e", 0.5, 0.2088, 0.7461], ["O", "8f", 0.2509, 0.2158, 0.0009]]}}, "values": {"formation_energy_eV_per_atom": -2.938, "energy_above_hull_meV_per_atom": 0, "cohesive_energy_eV_per_atom": 6.51, "band_gap_eV": 0.0, "states_at_fermi_level_per_eV_per_atom": 0.16, "unenhanced_sommerfeld_coefficient_mJ_per_K2_per_mol_of_atoms": 0.39, "density_g_per_cm3": 8.39, "volume_Å3_per_atom": 12.15, "magnetic_order": "ferromagnetic", "kind_of_order_is_decided_in_this_method": true, "net_moment_μB_per_formula_unit": 6.74, "formation_energy_with_spin_orbit_eV_per_atom": -2.93, "band_gap_with_spin_orbit_eV": 0.0, "states_at_fermi_level_with_spin_orbit_per_eV_per_atom": 0.25, "dimensions_of_bonding": 3, "is_polar": true, "nearest_neighbours_Å": {"Ta–O": 1.97, "Na–O": 2.44, "Am–O": 2.6}, "neighbours": {"Na1": "10 O (6 at 2.59, 2 at 2.76 and 2 at 2.99 Å) [2 more O at 3.20 Å]", "Na2 and Na3": "12 O (4 at 2.44 to 2.48 and 8 at 2.83 to 3.09 Å) [distorted NaO₁₂ cuboctahedron]", "Am": "10 O at 2.60 to 2.93 Å [2 more O at 3.26 Å]", "Ta": "6 O at 1.97 to 2.02 Å [TaO₆ octahedron]", "O1": "2 Ta at 1.98 Å (158° apart) and 3 Na (1 at 2.44, 1 at 2.76 and 1 at 2.83 Å)", "O2": "2 Ta at 2.01 Å (155° apart), 2 Na at 2.44 and 2.88 Å and 1 Am at 2.64 Å", "O3": "2 Ta at 1.97 Å (160° apart) and 4 Na (2 at 2.48 to 2.59 and 2 at 2.99 to 3.09 Å)", "O4": "2 Ta at 2.02 Å (162° apart), 2 Na at 2.48 and 3.09 Å and 2 Am at 2.66 and 2.93 Å", "O5": "2 Ta at 1.99 and 2.00 Å (165° apart), 3 Na (1 at 2.59 and 2 at 2.96 Å) and 1 Am at 2.60 Å"}, "shortest_distances_of_other_pairs_Å": {"Na–Ta": 3.36, "Am–Ta": 3.37, "Ta–Ta": 3.88, "Na–Na": 3.9, "Na–Am": 3.9}, "lowest_mixture_of_other_formulas": [{"formula": "NaTaO3", "space_group": "Pnma", "share_of_atoms": 0.75, "formation_energy_eV_per_atom": -2.898, "structure_is_from": "the Materials Project"}, {"formula": "Am2Ta2O7", "space_group": "Cmcm", "share_of_atoms": 0.157, "formation_energy_eV_per_atom": -3.175, "structure_is_by_analogy": true}, {"formula": "Am3TaO7", "space_group": "Cmcm", "share_of_atoms": 0.079, "formation_energy_eV_per_atom": -3.294, "structure_is_by_analogy": true}, {"formula": "Ta", "space_group": "P-42_1m", "share_of_atoms": 0.014, "formation_energy_eV_per_atom": -0.01, "lies_below_the_elements_reference": true, "structure_is_from": "the Materials Project"}], "energy_above_that_mixture_meV_per_atom": -6}, "notes_on_the_results": {"notes": ["Through its 10 O, Na1 shares faces with 3 Na and 4 Ta, edges with 1 Na, 2 Am and 4 Ta, and corners with 10 Na. Through its 12 O, Na2 shares faces with 5 Na and 8 Ta, an edge with 1 Na, and corners with 4 Na and 6 Am. Through its 12 O, Na3 shares faces with 2 Na, 3 Am and 8 Ta, an edge with 1 Am, and corners with 10 Na. Through its 10 O, Am shares faces with 3 Na and 4 Ta, edges with 3 Na and 4 Ta, and corners with 6 Na and 4 Am. Through its 6 O, Ta shares faces with 5 Na and 1 Am, edges with 1 Na and 1 Am, and corners with 6 Ta (Ta–O–Ta 155 to 165°).", "The relaxed crystal is itself among the listed phases, one built by analogy with a form of Na₃SrTa₄O₁₂."]}, "run_times": {"relaxation_and_ground_state": ["r²SCAN single point (20 atoms, 32 k-points, spin-polarised): 73 s on 4 vCPUs (Intel Xeon).", "r²SCAN single point, 13 runs (spin-polarised): from 16 s (20 atoms, 108 k-points, light settings) to 2.4 min (40 atoms, 200 k-points) on 16 vCPUs, summing to 13 min.", "r²SCAN relaxation (20 atoms, 150 k-points, spin-polarised, 6 steps): 96 s on 16 vCPUs (AMD EPYC).", "r²SCAN single point with band energies (20 atoms, 400 k-points, bands at 154 k-points, spin-polarised): 92 s on 16 vCPUs (AMD EPYC).", "r²SCAN single point with density of states (20 atoms, 72 k-points, 576-point k-mesh for the density of states, spin-polarised): 72 s on 16 vCPUs (Intel Xeon).", "r²SCAN+SOC single point with density of states (20 atoms, 72 k-points, 576-point k-mesh for the density of states): 8.6 min on 16 vCPUs (Intel Xeon).", "Together these used 7.0 vCPU-hours."]}}